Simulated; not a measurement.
{"formula": "Cu4CoGe2S7", "space_group": "C2", "property": "band gap", "method": {"name": "HSE06, without phonons or spin–orbit coupling", "program": "dft", "known_error": "In our tests on 44 magnetic insulators of 3d metals, HSE06 missed the measured gap, mostly an edge of absorption, by 0.7 eV on average, and was usually too wide."}, "notes": ["Whether the gap is direct is judged in the zone of the magnetic cell, which is twice as large as the crystal's primitive cell and folds its bands.", "HSE06 can open a false gap in a magnetic chalcogenide, pnictide or intermetallic compound of V, Cr, Fe, Co or Ni that is really a metal, or make a real gap far too wide: in one of our tests three times the measured one.", "The remaining notes are on the crystal's structure and ground state.", "r²SCAN can choose the wrong magnetic order, or give one to a crystal that really has none."], "values": {"band_gap_eV": 1.65, "gap_type": "indirect", "least_direct_gap_eV": 1.76}, "structure": {"cell": {"a": 11.731, "b": 5.283, "c": 8.289, "beta": 98.02}, "sites": [["Cu", "4c", 0.1423, 0, 0.4335], ["Cu", "4c", 0.2124, 0.5056, 0.1425], ["Co", "2a", 0, 0.0104, 0], ["Ge", "4c", 0.0743, 0.5206, 0.7192], ["S", "2b", 0, 0.2644, 0.5], ["S", "4c", 0.0713, 0.7604, 0.2147], ["S", "4c", 0.1432, 0.2577, 0.9251], ["S", "4c", 0.2166, 0.7507, 0.6452]], "relaxed_in": "r²SCAN", "starting_structure": "a calculated one from the Open Quantum Materials Database"}, "ground_state": {"method": "r²SCAN", "program": "dft", "energy_above_hull_meV_per_atom": 1, "band_gap_eV": 0.65, "magnetic_order": "antiferromagnetic"}, "run_times": {"this_property": ["HSE06 single point with band energies (28 atoms, 24 k-points, bands at 8 k-points, spin-polarised): 3.8 min on 32 vCPUs (AMD EPYC)."]}}